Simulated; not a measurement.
{"formula": "Sc2Cr4Si3C3", "space_group": "C2/c", "property": "altermagnetism and spin splitting", "method": {"name": "r²SCAN", "program": "dft", "known_error": "Its classing of a given order agreed with a second analysis for all 137 antiferromagnets in our tests, so it is as sure as the calculated order and structure."}, "notes": ["The remaining notes are on the crystal's structure and ground state.", "r²SCAN can give a metal moments that are too large, or that the real one lacks, and can choose the wrong order."], "structure": {"cell": {"a": 8.883, "b": 5.14, "c": 12.821, "beta": 103.63}, "sites": [["Sc", "8f", 0.0412, 0.0805, 0.8851], ["Cr", "8f", 0.1101, 0.4075, 0.0808], ["Cr", "8f", 0.2272, 0.4209, 0.4193], ["Si", "4e", 0, 0.4292, 0.25], ["Si", "8f", 0.2425, 0.1567, 0.2502], ["C", "4c", 0.25, 0.25, 0], ["C", "8f", 0.0869, 0.2603, 0.5001]], "relaxed_in": "r²SCAN", "starting_structure": "a calculated one from the Open Quantum Materials Database"}, "values": {"is_altermagnet": false, "largest_spin_moment_within_a_sphere_μB": 1.28, "best_other_order_less_best_altermagnet_meV_per_magnetic_atom": -46}, "ground_state": {"method": "r²SCAN", "program": "dft", "energy_above_hull_meV_per_atom": 0, "magnetic_order": "antiferromagnetic"}, "notes_on_the_results": {"notes": ["In the calculated order, spins are opposed in all of the Cr1–Cr1 pairs at 2.67 Å and in all of the Cr2–Cr2 pairs at 2.67 Å. An element's sites are numbered as they come in the structure. The real crystal's pattern can be another.", "It isn't an altermagnet, since an inversion takes one spin's atoms to the other's, which makes the two spins' bands the same at every k-point. Of the orders that were searched, the best altermagnet lies 46 meV per Cr higher. That compares the best order of each sort on the structure and k-points of the search's rougher runs, and so leaves out what each gains by relaxing."]}}